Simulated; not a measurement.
{"formula": "Na4NiU3N8", "space_group": "C2/m", "property": "relaxed structure and formation energy", "method": {"name": "r²SCAN", "program": "dft", "known_error": "On compounds of Pa to Cm in our tests, with or without rVV10, it missed over 50 measured formation enthalpies by 0.07 to 0.08 eV per atom and 147 volumes by 2.2% on average. Its competing phases and elements may have used any of our builds. Put on one zero, their energies agreed within 0.13 meV per atom in nine of ten, but about one magnetic run in fifty ended in another state."}, "notes": ["A learned potential took the relaxation's first steps, and DFT finished it. No distortion of lower symmetry was looked for, except any that an order of spins or orbitals brings, so the crystal may be unstable against one.", "The values with spin–orbit coupling rest on a further run, with no atom moved. All the others leave it out. With Pa to Cm we haven't tested the coupling's effect on the formation energy against measurement, and it can differ much between functionals and between programs.", "The hull is built from a list of measured and predicted phases of these elements, in the same method. Most of those were relaxed by a learned potential and then loosely by DFT, which in a few left the potential's cell as it was.", "In our tests the cohesive energies of 22 transition metals missed by 0.4 eV per atom on average, and a compound carries its elements' errors in proportion.", "In our tests the cohesive energies of Th to Cm missed by up to 1 eV per atom.", "A label such as Na1 counts that element's sites, in the structure's order.", "Our list of phases has no other structure of this formula, so none was compared.", "One of its competing phases is an azide, and r²SCAN makes azides too stable beside N₂. In our tests without dispersion, 11 metal azides all came out below their measured formation enthalpies (Gray and Waddington, 1956, Proc. R. Soc. Lond. A 235, 106), by 0.5 to 1.1 eV for each N₃ group. So an azide can seem stable though the real one would release energy by giving off N₂.", "In our tests against measurement, r²SCAN bound U₂N₃ too strongly, by 0.12 to 0.15 eV per atom, though it had UN's formation energy right.", "Uranium has no stable isotope, so this crystal is radioactive."], "caution": "Some of these results are doubtful; see the notes after them.", "structure": {"cell": {"a": 12.412, "b": 6.444, "c": 6.617, "beta": 122}, "sites": [["Na", "2a", 0, 0, 0], ["Na", "2b", 0, 0.5, 0], ["Na", "4e", 0.25, 0.25, 0], ["Ni", "2c", 0, 0, 0.5], ["U", "2d", 0, 0.5, 0.5], ["U", "4f", 0.25, 0.25, 0.5], ["N", "4i", 0.2738, 0, 0.3061], ["N", "4i", 0.2798, 0, 0.7241], ["N", "8j", 0.0331, 0.2417, 0.3379]], "relaxed_in": "r²SCAN", "before_relaxation": {"source": "a calculated one from the Alexandria database", "space_group": "C2/m", "cell": {"a": 12.441, "b": 6.484, "c": 6.677, "beta": 121.78}, "sites": [["Na", "2a", 0, 0, 0], ["Na", "2b", 0, 0.5, 0], ["Na", "4e", 0.25, 0.25, 0], ["Ni", "2c", 0, 0, 0.5], ["U", "2d", 0, 0.5, 0.5], ["U", "4f", 0.25, 0.25, 0.5], ["N", "4i", 0.2759, 0, 0.3091], ["N", "4i", 0.2797, 0, 0.7233], ["N", "8j", 0.0341, 0.242, 0.3388]]}}, "values": {"formation_energy_eV_per_atom": -0.905, "energy_above_hull_meV_per_atom": 81, "cohesive_energy_eV_per_atom": 4.88, "band_gap_eV": 0.59, "density_g_per_cm3": 7.23, "volume_Å3_per_atom": 14.02, "magnetic_order": "none", "formation_energy_with_spin_orbit_eV_per_atom": -0.946, "band_gap_with_spin_orbit_eV": 0.5, "dimensions_of_bonding": 3, "is_polar": false, "nearest_neighbours_Å": {"Ni–N": 2.05, "U–N": 2.09, "Na–N": 2.35}, "neighbours": {"Na1 and Na3": "6 N (4 at 2.48 to 2.60 and 2 at 2.89 to 3.00 Å) [NaN₆ octahedron, uneven bonds, angles 75 to 105°]", "Na2": "6 N (2 at 2.35 and 4 at 2.64 Å, the nearest two 180° apart) [NaN₆ octahedron, uneven bonds, angles 75 to 105°]", "Ni": "4 N at 2.05 Å and 2 U at 3.22 Å [NiN₄ square, angles 81 to 99°]", "U1": "6 N (4 at 2.13 and 2 at 2.39 Å), 2 Ni at 3.22 Å, 6 Na (2 at 3.31 and 4 at 3.51 Å) and 4 U at 3.50 Å [UN₆ octahedron, uneven bonds, angles 78 to 102°]", "U2": "6 N (2 at 2.09, 2 at 2.17 and 2 at 2.31 Å), 4 U (2 at 3.22 and 2 at 3.50 Å), 6 Na (2 at 3.31 and 4 at 3.51 Å) and 2 Ni at 3.50 Å [UN₆ octahedron, uneven bonds, angles 79 to 101°]", "N1": "3 U (2 at 2.17 and 1 at 2.39 Å) and 3 Na (2 at 2.48 and 1 at 2.89 Å)", "N2": "2 U at 2.09 Å (101° apart) and 3 Na (1 at 2.35 and 2 at 2.60 Å)", "N3": "1 Ni at 2.05 Å, 2 U at 2.13 and 2.31 Å and 3 Na (1 at 2.57, 1 at 2.64 and 1 at 3.00 Å)"}, "shortest_distances_of_other_pairs_Å": {"Na–Na": 3.22, "Na–Ni": 3.31}, "lowest_mixture_of_other_formulas": [{"formula": "NaUN2", "space_group": "R-3m", "share_of_atoms": 0.75, "formation_energy_eV_per_atom": -1.274, "structure_is_from": "Alexandria"}, {"formula": "NaN3", "space_group": "C2/m", "share_of_atoms": 0.146, "formation_energy_eV_per_atom": -0.13, "structure_is_from": "the Materials Project"}, {"formula": "Na5Ni3N3", "space_group": "P-62m", "share_of_atoms": 0.057, "formation_energy_eV_per_atom": -0.197, "structure_is_by_analogy": true}, {"formula": "Ni", "share_of_atoms": 0.047}], "energy_above_that_mixture_meV_per_atom": 81}, "notes_on_the_results": {"notes": ["Through its 6 N, Na1 shares edges with 6 Na, 2 Ni and 4 U, and corners with 6 U. Through its 6 N, Na2 shares edges with 6 Na and 6 U, and corners with 4 Ni. Through its 6 N, Na3 shares edges with 6 Na and 4 U, and corners with 2 Ni and 6 U. Through its 4 N, Ni shares edges with 2 Na and 2 U, and corners with 8 Na and 4 U. Through its 6 N, U1 shares edges with 6 Na, 2 Ni and 4 U, and corners with 6 Na. Through its 6 N, U2 shares edges with 6 Na and 4 U, and corners with 6 Na and 2 Ni.", "The formation energy is relative to bcc Na, ferromagnetic fcc Ni, α-U and N₂ molecules.", "No lower state came from starting with parallel spins.", "Whether the band gap is direct is left open, since the calculated cell is nearly 2 copies of a smaller one, whose bands it folds together.", "Spin–orbit coupling changes the gap by at most a third, and on average narrows the direct gaps by under a third of the least one, so the bands are taken not to be inverted by it.", "At its size, the gap in r²SCAN is typically 20 to 40% too narrow, by our tests, and can be under half the real one."]}, "run_times": {"relaxation_and_ground_state": ["The learned potential PET-OMat, first guess at the structure, which DFT may not use (16 atoms): 8 s on 4 vCPUs (AMD EPYC).", "r²SCAN single point, 3 runs (16 atoms): from 20 s (96 k-points, light settings) to 55 s (48 k-points, spin-polarised) on 4 vCPUs (Intel Xeon), summing to 96 s.", "r²SCAN single point, 3 runs (16 atoms): from 12 s (96 k-points, spin-polarised, light settings) to 18 s (6×6×6 k-mesh) on 16 vCPUs (Intel Xeon), summing to 42 s.", "r²SCAN relaxation (16 atoms, 96 k-points, 8 steps): 74 s on 16 vCPUs (Intel Xeon).", "r²SCAN single point with band energies, 2 runs (16 atoms, 120 k-points): 18 s (bands at 34 k-points) and 29 s (bands at 187 k-points) on 16 vCPUs (Intel Xeon).", "r²SCAN+SOC single point with band energies, 2 runs (16 atoms, 60 k-points): 27 s (with a search for the band edges over many further k-points) and 28 s (bands at 12 k-points) on 16 vCPUs (Intel Xeon).", "Together these used 65 vCPU-minutes."]}}